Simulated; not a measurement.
{"formula": "Sc4MgRuGa2", "space_group": "R-3m", "property": "orbital make-up of the electronic states", "method": {"name": "r²SCAN, with Löwdin's projections of the states", "program": "our DFT code", "known_error": "In our tests on 61 crystals, our DFT code and VASP agreed within 0.05 eV on a centre and 1 point on a share nine times in ten, but another choice of orbitals often changes a share by 10 to 60% of itself, and typically moves a centre by 0.1 eV, or by 0.3 for an early metal's d and 0.7 for a metal's p."}, "notes": ["Our DFT code projects the states on free atoms' orbitals, made orthogonal by Löwdin's method, and our own script averages over energy, so counts and shares are approximate.", "A shell's centre is the mean energy of the middle 80% of its filled states, over all its element's atoms, and its marks are the means around their 10% and 90% points. Its count includes its share of the bonds, so a formally empty shell has one too.", "Energies are from the Fermi level, and states are counted down to −12 eV, or −17 for Sc 3d, Ga 4s and Ga 4p. A shell may have gaps between its marks, so its centre is a mean and needn't be a level. Weight in a distant band can pull a mark far out, and the centre too.", "Densities of states are of both spins, and are converged to about 5%, except beside narrow peaks and in dips. Those at the Fermi level are averaged over about 0.1 eV, so beside a steep edge they take in its tail.", "The rest of the states lies in shells that aren't named, such as most elements' outer s, or in no orbital, as between the atoms. Most metals' empty p shells aren't projected on, so their neighbours' counts and shares take in part of that weight.", "The d shell of Sc is wide enough to take in part of the neighbours' states, so its weight in the filled states and at the Fermi level can be too high."], "structure": {"cell": {"a": 4.741, "c": 23.154}, "sites": [["Sc", "6c", 0, 0, 0.1318], ["Sc", "6c", 0, 0, 0.385], ["Mg", "3a", 0, 0, 0], ["Ru", "3b", 0, 0, 0.5], ["Ga", "6c", 0, 0, 0.2574]], "relaxed_in": "r²SCAN", "starting_structure": "a calculated one from the Alexandria database"}, "values": {"filled_shells": {"Sc 3d": {"electrons_per_atom": 1.9, "centre_eV": -1.81, "lower_mark_eV": -4.3, "upper_mark_eV": -0.4}, "Ru 4d": {"electrons_per_atom": 7.5, "centre_eV": -2.24, "lower_mark_eV": -3.1, "upper_mark_eV": -1.3}, "Ga 4s": {"electrons_per_atom": 1.3, "centre_eV": -6.75, "lower_mark_eV": -7.7, "upper_mark_eV": -4.0}, "Ga 4p": {"electrons_per_atom": 2.9, "centre_eV": -2.38, "lower_mark_eV": -4.2, "upper_mark_eV": -0.9}}, "states_at_the_fermi_level_per_eV_per_atom": 0.45, "mean_states_per_eV_per_atom_in_ranges_from_the_fermi_level": {"−1.5 to 0 eV": 0.56, "−0.3 to 0 eV": 0.42, "0 to 0.3 eV": 0.39, "0 to 1.5 eV": 0.88}, "shares_at_the_fermi_level_percent": {"Sc 3d": 69, "Ga 4p": 9, "Ru 4d": 9, "Ga 4s": 1, "the rest": 13}, "states_at_the_fermi_level_per_eV_per_atom_of_its_element": {"Sc 3d": 0.62, "Ru 4d": 0.31, "Ga 4s": 0.017, "Ga 4p": 0.17}}, "ground_state": {"method": "r²SCAN", "program": "our DFT code", "energy_above_hull_meV_per_atom": 38, "magnetic_order": "none"}, "notes_on_the_results": {"notes": ["Within 1.5 eV of the Fermi level the density of states, per eV and atom and averaged over about 0.1 eV, is highest (1.72) at +1.40 eV. Within 1.5 eV of the Fermi level it is lowest (0.36) at +0.25 eV."]}, "run_times": {"this_property": ["Our DFT code, r²SCAN single point with density of states (8 atoms, 9×9×9 k-mesh, 16×16×16 k-mesh for the density of states): 38 s on 16 vCPUs (Intel Xeon)."]}}